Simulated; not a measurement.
{"formula": "Tl2PbMgO6", "space_group": "R3", "property": "orbital make-up of the electronic states", "method": {"name": "r²SCAN, with Löwdin's projections of the states", "program": "our DFT code", "known_error": "In our tests on 61 crystals, our DFT code and VASP agreed within 0.05 eV on a centre and 1 point on a share nine times in ten, but another choice of orbitals often changes a share by 10 to 60% of itself, and typically moves a centre by 0.1 eV, or by 0.3 for an early metal's d and 0.7 for a metal's p."}, "notes": ["Our DFT code projects the states on free atoms' orbitals, made orthogonal by Löwdin's method, and our own script averages over energy, so counts and shares are approximate.", "A shell's centre is the mean energy of the middle 80% of its filled states, over all its element's atoms, and its marks are the means around their 10% and 90% points. Its count includes its share of the bonds, so a formally empty shell has one too.", "What a shell has below the lowest energy that is counted, as in the 2s bands of N, O and F, is left out, so its count can be short.", "Energies are from the valence-band top, and states are counted down to −12 eV, or −17 for Tl 6s and Pb 6s. A shell may have gaps between its marks, so its centre is a mean and needn't be a level. Weight in a distant band can pull a mark far out, and the centre too.", "The shares of the highest filled and the lowest empty state are means over any states that are degenerate with them. Those within 0.3 eV can differ, since a flatter band nearby can outweigh that state.", "The rest of the states lies in shells that aren't named, such as most elements' outer s, or in no orbital, as between the atoms. Most metals' empty p shells aren't projected on, so their neighbours' counts and shares take in part of that weight.", "These states are calculated without spin–orbit coupling, which would split Pb 6p and Tl 6p."], "caution": "The crystal's structure or ground state is in some doubt; see the notes after the results.", "structure": {"cell": {"a": 5.595, "c": 14.542}, "sites": [["Tl", "3a", 0, 0, 0], ["Tl", "3a", 0, 0, 0.4967], ["Pb", "3a", 0, 0, 0.2202], ["Mg", "3a", 0, 0, 0.7195], ["O", "9b", 0.0499, 0.3524, 0.786], ["O", "9b", 0.0558, 0.6909, 0.2884]], "relaxed_in": "r²SCAN", "starting_structure": "a calculated one from the Alexandria database"}, "values": {"filled_shells": {"Tl 6s": {"electrons_per_atom": 0.8, "centre_eV": -4.91, "lower_mark_eV": -5.8, "upper_mark_eV": -3.3}, "Tl 6p": {"electrons_per_atom": 0.7, "centre_eV": -2.47, "lower_mark_eV": -4.6, "upper_mark_eV": -1.1}, "Pb 6s": {"electrons_per_atom": 0.9, "centre_eV": -6.59, "lower_mark_eV": -7.3, "upper_mark_eV": -5.5}, "Pb 6p": {"electrons_per_atom": 0.9, "centre_eV": -3.14, "lower_mark_eV": -5.6, "upper_mark_eV": -1.5}, "O 2p": {"electrons_per_atom": 5.0, "centre_eV": -1.75, "lower_mark_eV": -4.8, "upper_mark_eV": -0.3}}, "shares_within_0.3_eV_of_the_valence_band_top_percent": {"O 2p": 94, "the rest": 5}, "shares_within_0.3_eV_of_the_conduction_band_bottom_percent": {"O 2p": 34, "Tl 6s": 24, "Pb 6s": 11, "Tl 6p": 1, "Pb 6p": 1, "the rest": 29}, "shares_of_the_highest_filled_state_percent": {"O 2p": 94, "the rest": 6}, "shares_of_the_lowest_empty_state_percent": {"O 2p": 26, "Tl 6s": 26, "Pb 6s": 13, "Pb 6p": 1, "the rest": 34}}, "ground_state": {"method": "r²SCAN", "program": "our DFT code", "energy_above_hull_meV_per_atom": 22, "magnetic_order": "none"}, "notes_on_the_results": {"notes": ["The remaining notes are on the crystal's structure and ground state.", "In r²SCAN, a gap as narrow as this crystal's is often half the real one, or less."]}, "run_times": {"this_property": ["Our DFT code, r²SCAN single point with density of states (10 atoms, 7×7×7 k-mesh, 12×12×12 k-mesh for the density of states): 12 s on 16 vCPUs (AMD EPYC)."]}}